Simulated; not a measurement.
{"formula": "BiB3O6", "space_group": "C2", "property": "the elastic constants, and the bulk, shear and Young's moduli", "method": {"name": "small strains, starting from the crystal as relaxed in PBEsol", "program": "our DFT code", "run_in": "PBEsol", "as_run": ["Our DFT code strained the relaxed crystal, in PBEsol."], "by_quantity": ["bulk modulus: PBEsol, Hill's mean"], "in_general": "The cell is strained slightly along each independent direction, its atoms are relaxed, and the elastic constants are read from the stresses, in the ground state's own method and magnetic order. The moduli are Hill's means for a dense polycrystal at 0 K. They say how a perfect crystal gives at first, and nothing of when it yields or breaks. Our DFT code, VASP or ABINIT gives the forces and stresses, and our own scripts fit the constants to them. Outside our DFT code they also relax the atoms, and they correct VASP's stress for its cutoff."}, "notes": ["Our DFT code strained the relaxed crystal, in PBEsol."], "caution": "Some of these results are doubtful; see the notes after them.", "values": {"bulk_modulus_in_GPa": 46, "shear_modulus_in_GPa": 26, "Young's_modulus_in_GPa": 65}, "structure": {"cell": {"a": 6.98, "b": 5.264, "c": 6.572, "beta": 105.23}, "sites": [["Bi", "2a", 0, 0, 0], ["B", "2b", 0, 0.734, 0.5], ["B", "4c", 0.2504, 0.5731, 0.3053], ["O", "4c", 0.0923, 0.902, 0.6832], ["O", "4c", 0.1521, 0.5739, 0.4556], ["O", "4c", 0.213, 0.7113, 0.1219]], "relaxed_in": "PBEsol", "starting_structure": "a measured one from the Crystallography Open Database"}, "notes_on_the_results": {"notes": ["Elastic constants in GPa (atoms relaxed under strains of about 1%, x along a and y in the plane of a and b): C₁₁ = 188, C₁₂ = 65.4, C₁₃ = 63.3, C₂₂ = 41.5, C₂₃ = 8.9, C₃₃ = 123, C₄₄ = 7.6, C₅₅ = 71.5, C₆₆ = 66.2, C₁₅ = −59.1, C₂₅ = 3.5, C₃₅ = −63.1, C₄₆ = −10.4.", "A polycrystal, by Hill's mean: bulk modulus 46.0 GPa, shear modulus 25.7 GPa, Young's modulus 65.0 GPa, Poisson's ratio 0.26. The crystal is so anisotropic that the mean is only a rough guide, since Reuss's and Voigt's bounds put the bulk modulus between 22.4 and 69.7 GPa and the shear modulus between 8.0 and 43.3 GPa."]}, "run_times": {"this_calculation": ["Our DFT code, PBEsol relaxation in a fixed cell for the elastic constants, 5 runs (10 atoms, 192 k-points): from 16 s (3 steps) to 71 s (8 steps) on 4 vCPUs, summing to 3.0 min.", "Our DFT code, PBEsol relaxation in a fixed cell for the elastic constants, 4 runs (10 atoms, 192 k-points): from 15 s (7 steps) to 29 s (8 steps) on 16 vCPUs, summing to 90 s.", "Together these used 36 vCPU-minutes."]}}